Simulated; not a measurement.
{"formula": "In2MoO4(TeO3)2", "space_group": "P2_1/c", "property": "point defect", "of": {"defect": "Nb on Mo's site"}, "method": {"name": "r²SCAN+rVV10 supercell at one k-point, searched from several starting structures in PBEsol, relaxed in VASP, given its energies by single points in our DFT code, corrected for its size, and set against HSE06's band edges", "program": "VASP 6.6.1 for the supercells' structures, with our DFT code for their energies, our DFT code for the band edges and the permittivity, and pydefect 0.10.1 for the correction", "known_error": "Twenty-four acceptors' levels were 0.26 eV from measured ones on average, and mostly too deep; formation energies were 0.5 eV off for Schottky and Frenkel pairs, nearly all in halides, and a like calculation of neutral oxygen vacancies was 0.8 eV off. All those tests but the oxygen vacancies' had VASP's energies for the supercells, and not our DFT code's. The cells weren't relaxed again in our DFT code, which would usually change the energies only slightly. A capture's relaxation and emission peak are more sensitive to that."}, "notes": ["Charges from +1 to −1 were calculated, in a supercell of 120 atoms whose images lie 10.7 Å apart. There, at one mean-value k-point, away from Γ, VASP relaxed eight defect structures with PBEsol, and then, with r²SCAN+rVV10, the best at each charge that the defect held. A relaxation stops, often at its first step in the second functional, once it is predicted to gain under 4 meV more in the first or 8 meV in the second, and that gain is counted. One that runs out of steps may have up to 50 meV left. The size correction (after Kumagai and Oba) uses a static permittivity of 11.9 to 19.5 by axis.", "Where Nb has a partly filled d or f shell, its levels are less sure, since r²SCAN misplaces such a shell.", "This Nb has no valence electron left to give once the defect's charge is −1, so at +1 the further holes are on the host's atoms, some of which may have formed a new bond. Only the nearest neighbours are listed, so longer bonds may be left out. In such a compound of Mo, HSE06's gap may be too wide as well as too narrow, and the levels' depths err with it. The edges' error also passes into the formation energies of charged states, and of those with a shallow or localised carrier.", "The remaining notes are on the crystal's structure and ground state.", "In a wide-gap oxide of Ti, V, Nb, Ta, Mo or W, the gap in r²SCAN+rVV10 is typically 0 to 15% below the measured edge of absorption, by our tests."], "values": {"host_band_gap_eV": 3.92, "stable_charges": [1, -1], "transition_levels": [{"charges": "+1/-1", "above_valence_band_eV": 1.57, "below_conduction_band_eV": 2.35}], "formation_energy_with_fermi_level_at_valence_band_top_eV": {"+1": null, "0": 2.15, "-1": 3.33}, "formation_energy_with_fermi_level_in_mid_gap_eV": 1.37, "growth_for_these_energies": {"favours_the_defect": "most", "chemical_potentials_from_elements_at_0_K_eV": {"Nb": -6.83, "Mo": -4.12}, "in_equilibrium_with": ["solid In₂TeO₆ from the Materials Project", "solid InNbO₄ from the Materials Project", "solid InNbTeO₅(TeO₃) from the Materials Project"]}, "capture_of_a_carrier": {"charge_before": 0, "captures": "electron", "zero_phonon_line_eV": 2.74, "relaxation_energy_eV": 1.05, "mean_phonon_energy_meV": 60, "huang_rhys_factor": null, "classical_barrier_to_nonradiative_capture_eV": 0.68, "emission_peak_if_radiative_eV": 1.69, "emission_width_at_300_K_eV": 0.65}}, "structure": {"cell": {"a": 11.97, "b": 5.342, "c": 16.881, "beta": 131.83}, "sites": [["In", "4e", 0.0312, 0.2079, 0.1863], ["In", "4e", 0.1811, 0.7408, 0.1252], ["Mo", "4e", 0.3304, 0.7303, 0.3924], ["Te", "4e", 0.1879, 0.1945, 0.4657], ["Te", "4e", 0.3923, 0.2346, 0.7649], ["O", "4e", 0.0163, 0.1044, 0.9153], ["O", "4e", 0.0824, 0.0486, 0.3256], ["O", "4e", 0.1023, 0.5926, 0.9791], ["O", "4e", 0.189, 0.5306, 0.3732], ["O", "4e", 0.2067, 0.0759, 0.7186], ["O", "4e", 0.2549, 0.5686, 0.779], ["O", "4e", 0.2757, 0.0848, 0.134], ["O", "4e", 0.393, 0.5825, 0.9989], ["O", "4e", 0.3973, 0.5571, 0.2021], ["O", "4e", 0.48, 0.5783, 0.418]], "relaxed_in": "r²SCAN+rVV10", "starting_structure": "a measured one from the Crystallography Open Database"}, "ground_state": {"method": "r²SCAN+rVV10", "program": "our DFT code", "energy_above_hull_meV_per_atom": 0, "magnetic_order": "none"}, "notes_on_the_results": {"notes": ["Aligned by the mean electrostatic potential, HSE06's valence-band top lies 0.54 eV below r²SCAN+rVV10's, and its conduction-band bottom 0.32 eV above r²SCAN+rVV10's, whose gap is 3.06 eV with the supercell's settings. These values leave out spin–orbit coupling, which hardly changes the ground state's gap. Unless it is said below, a deep level stays put while those edges move, so its depth changes by that edge's shift.", "The formation energies and levels are from single points in our DFT code with r²SCAN+rVV10, at the same k-point, on the structures that VASP relaxed: the perfect cell's and the defect's at charges of +1, 0 and −1, and also as the trapped hole distorts it. The elements' energies are our DFT code's too, as the chemical potentials are. The structures, the spins, the orbitals that decide which states count and the relaxation that follows a capture are VASP's. So are r²SCAN's own gap and band edges above, and the energy by which the perfect crystal traps a carrier, which therefore compares only roughly with the energies here.", "The level (+1/−1) takes more than one electron at once (negative U), and there the charge 0 lies 0.39 eV higher.", "At a charge of −1, it has 4 O at 1.84 to 1.96 Å, where Mo had 4 O at 1.73 to 1.84 Å. At a charge of +1, it has 4 O at 1.83 to 2.15 Å, where Mo had 4 O at 1.73 to 1.84 Å, and lies 0.3 Å off the site, and one O atom has moved 1.0 Å away from the defect's site.", "At a charge of 0 the defect can capture an electron from the conduction-band bottom, which frees 2.74 eV. The atoms then move, by 6.7 amu^½ Å in mass-weighted distance, and give 1.05 eV to phonons, so the emission peaks at 1.69 eV. Of that relaxation, 0.23 eV is the correction for the cell's size, mostly for the ions' polarisation beyond it. The motion and its forces are only those within the cell. By the forces that set off that motion, the phonons' mean energy is 60 meV, and so the Huang–Rhys factor is 18. That makes the band 0.59 eV wide at half its height in the cold, and 0.65 eV at 300 K. The two states' parabolas cross 0.68 eV up, which is the classical barrier to capture without light. Any error in HSE06's gap passes into these energies. This capture is at the level (0/−1), 1.18 eV above the valence-band top and 2.74 eV below the conduction-band bottom. That isn't among the levels above, since the state at a charge of 0 misses being stable by 0.39 eV where it comes nearest. In that state, with one unpaired electron and 75% of the atoms' spin on three O and one Te, it has 4 O at 1.85 to 2.07 Å, where Mo had 4 O at 1.73 to 1.84 Å. Stiff modes rule the phonons' mean energy, and far softer ones the atoms' motion, so that Huang–Rhys factor can't be trusted. The electron is taken from its band's edge, though by this method it first traps itself in this crystal, by 0.64 eV, which would lower the zero-phonon line by as much. In our tests in GaN, this method's emission peaks were 0.15 to 0.9 eV too low.", "O₂ is taken as no richer than at 1000 K and 1 bar, and all else is at 0 K. With the Fermi level less than 0.59 eV below the conduction-band bottom its energy is below zero, so it would form until it had pushed the Fermi level back.", "With two or more holes, this defect may have a lower structure than the search found, since two O atoms can then bond, and not every pair was tried. So the values that this is likeliest to change aren't given, and the others are for the structures that were found."]}, "run_times": {"this_property": ["Our DFT code, r²SCAN single point, 2 runs (60 atoms): 42 s (60 k-points) and 2.1 min (12 k-points) on 16 vCPUs (Intel Xeon).", "Our DFT code, r²SCAN single point with band energies, 4 runs (60 atoms): from 67 s (12 k-points, bands at 37 k-points) to 91 s (12 k-points, bands at 20 k-points) on 16 vCPUs (Intel Xeon), summing to 5.1 min.", "Our DFT code, HSE06 single point with band energies (60 atoms, 8 k-points, bands at 1 k-point): 3.9 min on 32 vCPUs (Intel Xeon).", "Our DFT code, r²SCAN DFPT Γ-point phonons, permittivity and Born charges with their ground state (60 atoms, 12 k-points, 144-point k-mesh for the field's response in a reduced basis): 2.1 h on 32 vCPUs (Intel Xeon).", "pydefect, finite-size charge corrections, 19 runs: 2 to 5 s each on 4 vCPUs (Intel Xeon), summing to 60 s.", "Our DFT code, r²SCAN+rVV10 single point, 5 runs (120 atoms, 1 k-point): from 4.1 min to 33 min (spin-polarised) on 4 vCPUs (Intel Xeon), summing to 1.7 h.", "Our DFT code, r²SCAN+rVV10 single point with band energies, 2 runs (60 atoms, 30 k-points): 5.8 min (bands at 12 k-points) and 7.0 min (bands at 4 k-points) on 4 vCPUs (Intel Xeon).", "Its runs, timed or not, include those on the perfect crystal, and any on an element, but not those behind its hull of competing phases."]}}